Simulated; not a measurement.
{"formula": "Bi4GeSe7", "space_group": "P-3m1", "property": "point defect", "of": {"defect": "Bi vacancy", "site": ["Bi", "2d", "1/3", "2/3", 0.1542]}, "method": {"name": "r²SCAN+rVV10 supercell at one k-point, searched from several starting structures in PBEsol, corrected for its size, and set against HSE06's band edges", "program": "VASP 6.6.1, with our DFT code for the band edges and the permittivity, and pydefect 0.10.1 for the correction", "known_error": "This sort of defect wasn't checked systematically, but donors' levels deeper than 0.1 eV were 0.4 eV from measured ones on average, and anion vacancies' 0.6 eV; formation energies were 0.5 eV off for Schottky and Frenkel pairs, nearly all in halides, and a like calculation of neutral oxygen vacancies was 0.8 eV off."}, "notes": ["At a charge of −1 or above, the vacancy's holes can bond the anions around it in many ways. So further starting structures brought those anions together, or moved one towards the empty site. The most promising new structures, if any, were also relaxed in r²SCAN+rVV10, and count where it finds them clearly lower. A still lower one isn't ruled out.", "Only the nearest neighbours are listed, so longer bonds may be left out.", "The remaining notes are on the crystal's structure and ground state.", "The ground state's two gaps alone don't show whether spin–orbit coupling has inverted the bands.", "Without spin–orbit coupling, the gap in r²SCAN+rVV10 of a compound of Pb, Bi or Po can be far wider than the real one, as it is in PbTe and Bi₂Te₃.", "With spin–orbit coupling a gap in r²SCAN+rVV10 is usually too narrow, unless the bands are inverted, so it needn't be nearer the real one than the gap without."], "caution": "Some of these results are doubtful; see the notes after them.", "values": {"host_band_gap_eV": 0.86, "stable_charges": [1, -3], "transition_levels": [{"charges": "+1/-3", "above_valence_band_eV": 0.15, "below_conduction_band_eV": 0.7}], "formation_energy_with_fermi_level_at_valence_band_top_eV": {"+1": 1.34, "-3": 1.96}, "formation_energy_with_fermi_level_in_mid_gap_eV": 0.67, "growth_for_these_energies": {"favours_the_defect": "most", "chemical_potentials_from_elements_at_0_K_eV": {"Bi": -0.47}, "in_equilibrium_with": ["the phases into which the crystal would decompose, in its place", "solid Bi₂Se₃ from the Materials Project", "solid GeSe from Alexandria", "solid GeSe₂ from the Materials Project"]}, "opposite_growth": {"chemical_potentials_from_elements_at_0_K_eV": {"Bi": -0.37}, "in_equilibrium_with": ["the phases into which the crystal would decompose, in its place", "elemental Ge", "solid Bi₂Se₃ from the Materials Project", "solid GeSe from Alexandria"], "adds_to_formation_energy_eV": 0.1}}, "structure": {"cell": {"a": 4.114, "c": 22.826}, "sites": [["Bi", "2d", "1/3", "2/3", 0.1542], ["Bi", "2d", "1/3", "2/3", 0.4147], ["Ge", "1a", 0, 0, 0], ["Se", "1b", 0, 0, 0.5], ["Se", "2c", 0, 0, 0.2228], ["Se", "2d", "1/3", "2/3", 0.654], ["Se", "2d", "1/3", "2/3", 0.9321]], "relaxed_in": "r²SCAN+rVV10", "starting_structure": "a calculated one from the Alexandria database"}, "ground_state": {"method": "r²SCAN+rVV10", "program": "our DFT code", "energy_above_hull_meV_per_atom": 16, "magnetic_order": "none"}, "notes_on_the_results": {"notes": ["By its imaginary polar vibration the perfect crystal would distort at 0 K, and these numbers are for the undistorted form.", "Charges from +3 to −3 were calculated, in a supercell of 84 atoms whose images lie 10.9 Å apart. There, at one mean-value k-point, away from Γ, VASP relaxed 43 defect structures with PBEsol, and then, with r²SCAN+rVV10, the best at each charge that the defect held. A relaxation stops, often at its first step in the second functional, once it is predicted to gain under 4 meV more in the first or 8 meV in the second, and that gain is counted. One that runs out of steps may have up to 50 meV left. The size correction (after Kumagai and Oba) uses a static permittivity taken as 17 to over 200 by axis. In our DFT code's perturbation theory with r²SCAN a polar vibration is imaginary, at 26i cm⁻¹, so the crystal has no static permittivity of its own, and that vibration is taken as real and very soft. Of two sites it is on the one that is lowest at a charge of −3, by 0.48 eV in PBEsol. Its other charges were started only there, and on another site its levels may differ.", "Aligned by the mean electrostatic potential, HSE06's valence-band top lies 0.13 eV below r²SCAN+rVV10's, and its conduction-band bottom 0.07 eV above r²SCAN+rVV10's, whose gap is 0.65 eV with the supercell's settings. These values leave out spin–orbit coupling, which narrows the ground state's gap by 0.54 eV. Unless it is said below, a deep level stays put while those edges move, so its depth changes by that edge's shift.", "The level (+1/−3) takes more than one electron at once (negative U), and there the charge 0 lies 0.45 eV higher by a hydrogen-like estimate, −1 lies 0.29 eV higher by a hydrogen-like estimate and −2 lies 0.14 eV higher by a hydrogen-like estimate.", "At a charge of −3, its 6 nearest Se (at first 2.85 to 3.08 Å away) move by under 0.05 Å on average. At a charge of +1, one Se atom nearby moves 2.6 Å, into the empty site, and then has 2 Se at 2.39 Å.", "At a charge of −1 it or the atoms near it can rearrange, but the best such structure that was found misses being stable by 0.73 eV where it comes nearest: one Se atom nearby moves 1.0 Å towards the site, and then has 1 Se at 2.39 Å and 1 Bi at 2.84 Å, while one other Se atom moves 0.8 Å towards the site.", "These energies put the crystal 16 meV per atom above its competing phases of other formulas, which is within the functional's error, so it is taken as level with them, which narrows the chemical potentials' range or fixes them.", "These further numbers aren't settled. A state at a charge of +2 isn't counted, since a carrier is too loosely held for this method to be trusted on its energy. If it is counted, then by r²SCAN+rVV10's own states, at +3, +2, +1, 0, −1 and −3, (+2/+1) lies 0.09 eV above the valence-band top. A carrier in a wide orbital is counted from its band edge there, and moves with it from r²SCAN to HSE06. The energy of so spread a hole depends on the cell. At its one k-point, the perfect crystal's highest filled level lies 0.24 eV below the valence-band top.", "With the Fermi level less than 0.20 eV below the conduction-band bottom its energy is below zero, so it would form until it had pushed the Fermi level back."]}, "run_times": {"this_property": ["Our DFT code, r²SCAN single point, 2 runs (12 atoms): 12 s (144 k-points) and 13 s (36 k-points) on 4 vCPUs (Intel Xeon).", "Our DFT code, r²SCAN single point with band energies (12 atoms, 144 k-points, bands at 71 k-points): 10 s on 16 vCPUs (AMD EPYC).", "Our DFT code, r²SCAN single point with band energies, 2 runs (12 atoms): 10 s (144 k-points, bands at 8 k-points) and 17 s (98 k-points, bands at 4 k-points) on 4 vCPUs (AMD EPYC).", "Our DFT code, HSE06 single point with band energies (12 atoms, 98 k-points, bands at 6 k-points): 4.0 min on 16 vCPUs (AMD EPYC).", "Our DFT code, r²SCAN DFPT Γ-point phonons, permittivity and Born charges with their ground state (12 atoms, 144 k-points, further k-points of its own for the field's response): 3.1 min on 16 vCPUs (AMD EPYC).", "Our DFT code, r²SCAN DFPT Γ-point phonons with their ground state (12 atoms, 450 k-points): 2.8 min on 16 vCPUs (AMD EPYC).", "pydefect, finite-size charge corrections, 50 runs: 3 to 19 s each on 4 vCPUs, summing to 4.0 min.", "Its runs, timed or not, include those on the perfect crystal, and any on an element, but not those behind its hull of competing phases."]}}